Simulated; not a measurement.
{"formula": "Zn2GaSiAs4", "space_group": "I-42m", "property": "relaxed structure and formation energy", "method": {"name": "r²SCAN", "program": "dft", "known_error": "On compounds other than oxides and halides in our tests, it missed measured formation enthalpies by 0.06 eV per atom and volumes by 1.6% on average. Its competing phases and elements may have used any of our builds. Put on one zero, their energies agreed within 0.13 meV per atom in nine of ten, but about one magnetic run in fifty ended in another state."}, "notes": ["A learned potential took the relaxation's first steps, and DFT finished it. No distortion of lower symmetry was looked for, except any that an order of spins or orbitals brings, so the crystal may be unstable against one.", "The hull is built from a list of measured and predicted phases of these elements, in the same method. Most of those were relaxed by a learned potential and then loosely by DFT, which in a few left the potential's cell as it was.", "The states at the Fermi level are averaged over about 0.1 eV.", "Our list of phases has no other structure of this formula, so none was compared."], "structure": {"cell": {"a": 5.486, "c": 11.639}, "sites": [["Zn", "4d", 0, 0.5, 0.25], ["Ga", "2a", 0, 0, 0], ["Si", "2b", 0, 0, 0.5], ["As", "8i", 0.243, 0.243, 0.3772]], "relaxed_in": "r²SCAN", "before_relaxation": {"source": "a calculated one from the Alexandria database", "space_group": "I-42m", "cell": {"a": 5.572, "c": 11.725}, "sites": [["Zn", "4d", 0, 0.5, 0.25], ["Ga", "2a", 0, 0, 0], ["Si", "2b", 0, 0, 0.5], ["As", "8i", 0.2425, 0.2425, 0.3769]]}}, "values": {"formation_energy_eV_per_atom": -0.259, "energy_above_hull_meV_per_atom": 50, "cohesive_energy_eV_per_atom": 3.0, "band_gap_eV": 0.0, "states_at_fermi_level_per_eV_per_atom": 0.36, "unenhanced_sommerfeld_coefficient_mJ_per_K2_per_mol_of_atoms": 0.85, "density_g_per_cm3": 5.01, "volume_Å3_per_atom": 21.89, "magnetic_order": "none", "dimensions_of_bonding": 3, "is_polar": false, "nearest_neighbours_Å": {"Si–As": 2.37, "Zn–As": 2.44, "Ga–As": 2.45}, "neighbours": {"Zn": "4 As at 2.44 Å [ZnAs₄ tetrahedron, angles 105 to 112°]", "Ga": "4 As at 2.45 Å [GaAs₄ tetrahedron]", "Si": "4 As at 2.37 Å [SiAs₄ tetrahedron]", "As": "1 Si at 2.37 Å, 2 Zn at 2.44 Å and 1 Ga at 2.45 Å"}, "shortest_distances_of_other_pairs_Å": {"Zn–Zn": 3.88, "Ga–Si": 3.88, "Zn–Ga": 4.0, "Zn–Si": 4.0}, "lowest_mixture_of_other_formulas": [{"formula": "ZnSiAs2", "space_group": "I-42d", "share_of_atoms": 0.5, "formation_energy_eV_per_atom": -0.279, "structure_is_from": "the Materials Project"}, {"formula": "GaAs", "space_group": "F-43m", "share_of_atoms": 0.25, "formation_energy_eV_per_atom": -0.454, "structure_is_from": "the Materials Project"}, {"formula": "Zn3As2", "space_group": "I4_1/acd", "share_of_atoms": 0.156, "formation_energy_eV_per_atom": -0.221, "structure_is_from": "the Materials Project"}, {"formula": "ZnAs2", "space_group": "P2_1/c", "share_of_atoms": 0.094, "formation_energy_eV_per_atom": -0.223, "structure_is_from": "the Materials Project"}], "energy_above_that_mixture_meV_per_atom": 50}, "notes_on_the_results": {"notes": ["Through its 4 As, Zn shares corners with 4 Zn (Zn–As–Zn 105°), 4 Ga and 4 Si. Through its 4 As, Ga shares corners with 8 Zn and 4 Si. Through its 4 As, Si shares corners with 8 Zn and 4 Ga.", "The formation energy is relative to hcp Zn, α-Ga, diamond Si and black As (not its usual form).", "No moments survive from a start with parallel spins."]}, "run_times": {"relaxation_and_ground_state": ["The learned potential PET-MAD, first guess at the structure, which DFT may not use (8 atoms): 16 s on 4 vCPUs (AMD EPYC).", "r²SCAN single point, 4 runs (8 atoms): from 10 s (200 k-points, light settings) to 20 s (600 k-points) on 4 vCPUs (AMD EPYC), summing to 58 s.", "r²SCAN relaxation (8 atoms, 245 k-points, 5 steps): 19 s on 4 vCPUs (AMD EPYC).", "r²SCAN relaxation (8 atoms, 600 k-points, 5 steps): 12 s on 16 vCPUs (AMD EPYC).", "r²SCAN single point with band energies (8 atoms, 245 k-points, bands at 114 k-points): 27 s on 4 vCPUs (AMD EPYC).", "Together these used 11 vCPU-minutes."]}}